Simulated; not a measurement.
{"property": "core-level binding energies and their shifts (XPS)", "surface": "hydroxylated bixbyite Y₂O₃(111), with 3.1 bridging OH per nm²", "species": "What this step leaves on the surface.", "step": "First ligand exchange, on hydroxylated bixbyite Y₂O₃(111), with 3.1 bridging OH per nm²: ZnEt₂ binds at O–H and loses Et as C₂H₆", "equation": "O–H* + ZnEt₂ → O–ZnEt* + C₂H₆", "notation": "A star marks what is bound to the surface. Et is ethyl.", "molecules": ["ZnEt₂, diethylzinc (DEZ)", "C₂H₆, ethane"], "structure_from": "r²SCAN+rVV10 in our DFT code relaxed it, after a search with a learned potential. In that functional the step's energy is -1.28 eV, where a negative one is downhill. That doesn't show that the step occurs, and the product may have lower forms.", "series": ["Core levels after a step on several surfaces: ZnEt₂ binds at X–H and loses Et as C₂H₆, changing the surface"], "slab": "The slab was cut from the bulk crystal, with 3 trilayers, of which the lowest is held. Water was split on it, at places that were sought with the learned potential PET-MAD and ranked in r²SCAN+rVV10. Its back has the same ending, which is held too. Here its cell has 78 O, 48 Y, 16 H, Zn and 2 C in all, on 1.94 nm², which makes 0.52 of the added species per nm².", "definition": "A binding energy is the energy that takes one electron out of that atom's core shell, with the other electrons relaxed and the nuclei held, as in the main line of an X-ray photoelectron spectrum (XPS). It counts from the clean face's vacuum level, with the substrate's own lines held where they are on the clean face, as spectra are aligned in practice. A measured spectrum counts from the sample's Fermi level, and so lies several eV lower, so it's the distances between the lines here, the substrate's included, that compare with one. A shift is this line less the other, so that a positive one is a higher binding energy. Its initial-state part is the change in the depth of the shell's Kohn–Sham level without a hole, and its final-state part is the rest, which is negative where the hole is better screened. Satellites, multiplets and vibrations are left out.", "method": "Plane-wave PAW DFT in VASP 6.6.1, in r²SCAN, HSE06 and PBEsol, all on that one structure, with a cutoff of 450 eV, real-space projectors, Gaussian smearing of 0.05 eV, the Γ point, and the Coulomb kernel cut off across the vacuum. The PAW files are O, Y_sv, H, Zn and C. Each energy is the difference of two self-consistent total energies, with and without the hole (ΔSCF). The hole is spherical and has no spin, and the rest of the core is frozen. The runs have no spin. The electron leaves the slab. Our own classical correction turns the thin slab, with a hole in every cell, into a thick solid with one hole. It treats the hole as a charge in a layered dielectric (after Komsa and Pasquarello, Phys. Rev. Lett. 110, 095505, 2013), whose permittivity is the slab's own answer to a field in r²SCAN. With a hole the bands' fillings are held, with few or no empty bands, so VASP's warnings of too few bands and of their order are expected. The energy is minimised until a step gains under 3 meV, or for at most 16 steps (twice, if those still gain over 30), in PBEsol from the ground state's orbitals, and then in each other functional from the last one's. That aims at the state which grows out of the ground state, though where the hole pulls an empty level down, electrons can drift into it. Charges are Bader's, from critic2, and count the hole's own. They're only a rough guide to a shift, since a hole makes its atom's basin swell, and the border between two atoms of one element moves easily. So a species' gain of Bader electrons overstates what the hole draws from the slab, most of all where its atom is bonded to the surface. A bond here is a distance within about 0.4 Å of the sum of two covalent radii.", "scale": "The calculation gives only differences, so each functional is made to match one measured line of each element, which no shift depends on: Zn 2p3/2 at 1021.8 eV from the Fermi level in zinc (as given by the X-Ray Data Booklet), with HSE06 made to match r²SCAN on ZnMe2 gas instead; C 1s at 290.84 eV in CH4 gas (as given by Wang and Chong, 2025); O 1s at 539.9 eV in H2O gas (as given by Ozaki et al., 2016); Y 3d5/2 at 155.8 eV from the Fermi level in yttrium (as given by the X-Ray Data Booklet), with HSE06 made to match r²SCAN on YCp3 gas instead. ", "known_errors": "Our lab check was on OH, water and small molecules on oxides, half of them on TiO₂. r²SCAN missed 14 measured shifts between two lines of one element in one sample by 0.30 eV on average, or 11% of their mean size (HSE06 by 0.31 eV and PBEsol by 0.29 eV), and by 1.1 at most, and had the right sign in 14 of the 14 of 0.2 eV or more. It missed 4 distances between lines of unlike elements by 0.34 eV on average, or 0.16% (HSE06 by 0.26 eV and PBEsol by 0.53 eV), and by 0.5 at most. That met our own marks. It had no case like this one, with such a species on this sort of substrate, so these values' errors may be larger. The scale of Zn and Y is set in a metallic crystal, and carries over to other materials less well. On such scales r²SCAN's binding energies of gases were off from measurements by -0.1 to +0.1 eV for Sn, -1.2 to -0.3 eV for Ti, -1.1 to -0.3 eV for Cr, +0.3 to +0.4 eV for Fe and +0.2 to +0.9 eV for Co (at most 0.3%), and no other element was tested. A distance between such a line and another element's has that error too, and shifts between like compounds should be surer. On the molecules by which we chose the PAW files, r²SCAN's shifts differed on average from those of all-electron PySCF, whose whole core relaxes, by 0.14 eV for Zn (6%; 3 molecules; 0.29 eV in the final-state part alone), 0.05 eV for C (1%; 10 molecules; 0.03 eV in the final-state part alone), 0.03 eV for O (2%; 8 molecules; 0.05 eV in the final-state part alone) and 0.01 eV for Y (1%; 3 molecules; 0.03 eV in the final-state part alone). In tests on a few insulators and semiconductors, a line moved by 0.03 eV on average and 0.16 at most with the holes twice as far apart, at the same coverage (21 holes, in PBEsol); by 0.03 eV on average and 0.10 at most with a thicker slab (9 holes, in PBEsol); by 0.01 eV on average and 0.08 at most with a finer k-mesh (15 holes, in PBEsol); by 0.03 eV on average and 0.13 at most with a cutoff of 600 eV and exact projectors (9 holes, in r²SCAN). Between our thin slabs of one compound, the distance of the substrate's own lines from each other varies by up to about 0.4 eV (0.7 in SrTiO₃). No shift of a surface species from a free molecule was checked against measurements, and such a one also has the error of the face's vacuum level. The lines are for this coverage, and include the field of the species in the other cells. In three PBEsol tests outside metals, a quarter of the coverage moved a line by 0.14 to 0.37 eV, or 14 to 27% of the species' change to the vacuum level. A line also depends on its structure: bonds 0.02 Å shorter moved one molecule's Hf 4f by 0.22 eV.", "substrate": {"about": "Its own lines are of a hole on one atom near the clean slab's middle, which is only 4 Å under its outermost atoms, moved by their initial-state shifts to the mean of that element's atoms there.", "binding_energy_eV": {"Y 3d5/2": {"r²SCAN": 159.92, "HSE06": 160.01, "PBEsol": 159.85}, "O 1s": {"r²SCAN": 532.89, "HSE06": 532.81, "PBEsol": 533.15}}, "standard_deviation_of_those_atoms'_levels_in_r²SCAN_eV": {"Y": 0.16, "O": 0.09}, "electronic_permittivity_in_the_slab's_middle_in_r²SCAN": 3.9, "change_of_the_vacuum_level_from_the_clean_face's_in_r²SCAN_eV": 0.33}, "lines": [{"line": "Zn 2p3/2", "atom": "Zn1", "which_is": "Zn in C2H5Zn, bonded to C, and to 2 O of the surface", "atoms_like_it_with_itself": 1, "bond_lengths_ang": {"C": [1.95], "surface O": [1.91, 2.18]}, "height_over_the_clean_face's_outermost_heavy_atom_ang": 1.0, "binding_energy_eV": {"r²SCAN": 1025.94, "HSE06": 1025.98, "PBEsol": 1025.88}, "shifts": [{"from": "free ZnEt2's Zn bonded to 2 C", "eV": {"r²SCAN": -2.48, "HSE06": -2.42, "PBEsol": -2.49}, "initial-state_part_in_r²SCAN_eV": -1.36, "final-state_part_in_r²SCAN_eV": -1.12}], "in_r²SCAN": {"bader_charge_without_and_with_the_hole_e": [0.94, 1.48], "species'_gain_of_bader_electrons_with_the_hole": 0.29, "correction_for_the_hole's_images_already_included_eV": 1.9}}, {"line": "C 1s", "atom": "C2", "which_is": "C in C2H5Zn, bonded to 2 H, C and Zn", "atoms_like_it_with_itself": 1, "bond_lengths_ang": {"H": [1.09, 1.1], "C": [1.53], "Zn": [1.95]}, "height_over_the_clean_face's_outermost_heavy_atom_ang": 2.7, "binding_energy_eV": {"r²SCAN": 288.04, "HSE06": 288.04, "PBEsol": 288.2}, "shifts": [{"from": "free ZnEt2's C bonded to 2 H, C and Zn", "eV": {"r²SCAN": -1.42, "HSE06": -1.42, "PBEsol": -1.42}, "initial-state_part_in_r²SCAN_eV": -0.45, "final-state_part_in_r²SCAN_eV": -0.97}], "in_r²SCAN": {"bader_charge_without_and_with_the_hole_e": [-0.26, -1.11], "species'_gain_of_bader_electrons_with_the_hole": 0.21, "correction_for_the_hole's_images_already_included_eV": 2.08}}, {"line": "C 1s", "atom": "C3", "which_is": "C in C2H5Zn, bonded to 3 H and C", "atoms_like_it_with_itself": 1, "bond_lengths_ang": {"H": [1.09, 1.09, 1.1], "C": [1.53]}, "height_over_the_clean_face's_outermost_heavy_atom_ang": 2.8, "binding_energy_eV": {"r²SCAN": 288.93, "HSE06": 288.95, "PBEsol": 288.95}, "shifts": [{"from": "free ZnEt2's C bonded to 3 H and C", "eV": {"r²SCAN": -1.43, "HSE06": -1.42, "PBEsol": -1.46}, "initial-state_part_in_r²SCAN_eV": -0.49, "final-state_part_in_r²SCAN_eV": -0.94}], "in_r²SCAN": {"bader_charge_without_and_with_the_hole_e": [0.01, -1.07], "species'_gain_of_bader_electrons_with_the_hole": 0.13, "correction_for_the_hole's_images_already_included_eV": 2.1}}, {"line": "O 1s", "atom": "O4", "which_is": "surface O bonded to 3 Y, and to Zn of the species", "atoms_like_it_with_itself": 1, "bond_lengths_ang": {"Y": [2.29, 2.3, 2.39], "species Zn": [2.18]}, "height_over_the_clean_face's_outermost_heavy_atom_ang": -0.4, "binding_energy_eV": {"r²SCAN": 532.95, "HSE06": 532.89, "PBEsol": 533.17}, "shifts": [{"from": "the substrate's own line", "eV": {"r²SCAN": 0.06, "HSE06": 0.09, "PBEsol": 0.03}, "initial-state_part_in_r²SCAN_eV": 0.1, "final-state_part_in_r²SCAN_eV": -0.04}], "in_r²SCAN": {"bader_charge_without_and_with_the_hole_e": [-1.43, -0.86], "correction_for_the_hole's_images_already_included_eV": 1.75}}, {"line": "O 1s", "atom": "O5", "which_is": "surface O bonded to 3 Y, and to Zn of the species", "atoms_like_it_with_itself": 1, "bond_lengths_ang": {"Y": [2.3, 2.32, 2.59], "species Zn": [1.91]}, "height_over_the_clean_face's_outermost_heavy_atom_ang": -0.2, "binding_energy_eV": {"r²SCAN": 533.5, "HSE06": 533.44, "PBEsol": 533.7}, "shifts": [{"from": "the substrate's own line", "eV": {"r²SCAN": 0.61, "HSE06": 0.63, "PBEsol": 0.56}, "initial-state_part_in_r²SCAN_eV": 0.53, "final-state_part_in_r²SCAN_eV": 0.08}], "in_r²SCAN": {"bader_charge_without_and_with_the_hole_e": [-1.39, -0.84], "correction_for_the_hole's_images_already_included_eV": 1.77}}], "agreement_of_the_functionals": {"shifts_whose_sign_they_agree_on": 4, "shifts_whose_sign_they_disagree_on": 0, "other_shifts_within_0.1_eV_of_zero_in_one_or_more": 1, "their_mean_span": "0.05 eV, or 4% of the shifts' mean size"}, "clean_face's_top_atoms'_binding_energies_in_r²SCAN_eV": ["O bonded to H and 3 Y, 0.0 Å deep: 535.30", "O bonded to H and 3 Y, 0.1 Å deep: 535.96", "O bonded to 3 Y, 0.6 Å deep: 532.53", "O bonded to 4 Y, 1.8 Å deep: 532.79"], "structure": {"about": "In Å, with z along the outward normal. The atoms with lines are numbered, and the rest of the species and the slab's nearest atoms follow.", "cell_ang": [[14.966, 0.0, 0.0], [-7.483, 12.961, 0.0], [0.0, 0.0, 24.0]], "atoms": ["Zn1 0.00 0.00 0.00", "C2 0.84 -0.32 1.73", "C3 1.48 -1.71 1.82", "O4 0.43 -1.64 -1.38", "O5 -0.94 1.18 -1.17", "H 2.26 -1.85 1.07", "H 1.93 -1.89 2.80", "H 0.74 -2.50 1.65", "H 0.08 -0.21 2.51", "H 1.58 0.45 1.93", "Y 2.39 -0.74 -2.13", "Y -1.24 -0.62 -2.58", "Y 0.62 2.40 -2.38", "Y 0.80 -3.89 -2.09", "H 4.39 -1.75 -0.06", "H 2.53 1.61 -0.17", "Y -2.95 2.55 -2.06", "O 4.26 -1.77 -1.01", "O 2.58 -2.66 -3.06", "O 0.84 0.44 -3.40", "O -3.07 0.62 -3.18", "O -1.14 3.31 -3.33", "O 2.44 1.45 -1.12", "O -2.80 -1.94 -1.86"]}, "run_times": ["the ground state of a slab in VASP, in PBEsol and then r²SCAN and then HSE06, with its answer to a field (145 atoms): 6,095 s on 16 vCPUs (AMD EPYC).", "a core hole of a slab in VASP, in PBEsol and then r²SCAN and then HSE06, 5 runs (145 atoms): 2,657 to 4,999 s each on 16 vCPUs (AMD EPYC)."]}